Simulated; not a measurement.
{"series": "X• + NH₃ → X–NH₂ + H (X is the site's own atom), at the dangling bond that H116 leaves in a stack of HfO₂/SiO₂ on Si(001), and in stacks of the same bonding, by the channel's share of Ge", "what_changes": "the channel's share of Ge", "about": "These values are gathered from the members' own records, and the series may have further members that aren't given here. A pair of members is compared in the methods that have both. The methods disagree on it if two put it in opposite orders, each by more than any stated margin, and it's otherwise too close to tell if one is within that margin. Signs are counted likewise. A percentage is null where the mean size is within the margin. Agreement between methods doesn't show that they're right.", "quantities": [{"quantity": "the barrier from the start, in eV", "methods_and_checks": ["Plane-wave PAW DFT, with waves that fade out about a cutoff of 510 eV and end at 561, the one k-point (¼, ¼, ¼) and 0.01 eV of Gaussian smearing. A learned potential proposed each route, and r²SCAN and HSE06 each relaxed its ends and its elastic band, unless a member's note says otherwise. The other hybrids are single points on HSE06's path, and the other functionals on r²SCAN's. Each member has its own lowest route, so the partner atoms can differ, as well as what the series changes. A route has a start and an end. Each is this route's own local minimum, with the reactants or the products side by side, and their lowest form can lie well under it. A site alone was relaxed once from the clean stack's structure, with no search for lower forms. Against 10 measured activation energies of H₂'s reaction with dangling bonds and of the H's loss, with zero-point terms, HSE06 was 0.35 eV off on average (16% of their size). That missed our marks, but beat predicting no change between like cases. The others' mean misses were: HISS 0.36 eV (17%), r²SCAN 0.39 eV (18%). At the Si and Ge of a channel, its barriers counted from H₂ in the gas were on average 0.33 eV too low (21%), and its energies to free an H atom 0.48 eV too high (18%). Some of the measured barriers count from H₂ dissolved in the oxide, which could move that first error by 0.1 eV (6%) either way. Those are all in Si, SiGe, SiC or SiO₂, and no other material's, passivant's or step's energy was checked."], "members": [{"member": "0%: a dangling bond on Si, backed by three Si, with Si", "note": "In HSE06 the step between the relaxed ends differs from its name, as Si131–N290 also forms and Si6–N290 is bonded at both ends. In HSE06 and r²SCAN the H that is given off ends bonded to Si11, and not as a free atom. In r²SCAN the step between the relaxed ends differs from its name, as Si6–N290 is bonded at both ends. In r²SCAN another route's end, with the products placed otherwise, lies 0.93 eV under this one's, so the barrier from there is that much higher. The two paths differ in whether Si131–N290 changes, so some of the functionals' spread may come from that.", "HSE06": 1.49, "HISS": 1.57, "LC-ωPBE": 1.43, "r²SCAN": 1.34, "r²SCAN+rVV10": 1.33, "RPBE": 1.37}, {"member": "25%: a dangling bond on Si, backed by two Ge and one Si, with Si₀.₇₅Ge₀.₂₅", "note": "In HSE06 and r²SCAN the step between the relaxed ends differs from its name, as Si131–N290 also forms and Si6–N290 is bonded at both ends. In HSE06 and r²SCAN the H that is given off ends bonded to Si11, and not as a free atom.", "HSE06": 1.36, "HISS": 1.47, "LC-ωPBE": 1.47, "r²SCAN": 1.25, "r²SCAN+rVV10": 1.24, "RPBE": 1.24}], "agreement": {"margin": 0.05, "all methods": {"on_each_member's_sign": {"agree": 2, "disagree": 0}, "on_each_pair's_order": {"agree": 0, "disagree": 0, "too_close_to_tell": 1}}, "HISS against HSE06": {"on_each_member's_sign": {"agree": 2, "disagree": 0}, "on_each_pair's_order": {"agree": 1, "disagree": 0}, "mean_difference": 0.095, "mean_absolute_difference_as_percent_of_the_mean_size": 6.7, "mean_absolute_difference_in_changes_between_members_as_percent_of_their_mean_size": 23.1}, "LC-ωPBE against HSE06": {"on_each_member's_sign": {"agree": 2, "disagree": 0}, "on_each_pair's_order": {"agree": 0, "disagree": 0, "too_close_to_tell": 1}, "mean_difference": 0.025, "mean_absolute_difference_as_percent_of_the_mean_size": 6.0, "mean_absolute_difference_in_changes_between_members_as_percent_of_their_mean_size": 130.8}, "r²SCAN against HSE06": {"on_each_member's_sign": {"agree": 2, "disagree": 0}, "on_each_pair's_order": {"agree": 1, "disagree": 0}, "mean_difference": -0.13, "mean_absolute_difference_as_percent_of_the_mean_size": 9.1, "mean_absolute_difference_in_changes_between_members_as_percent_of_their_mean_size": 30.8}, "r²SCAN+rVV10 against HSE06": {"on_each_member's_sign": {"agree": 2, "disagree": 0}, "on_each_pair's_order": {"agree": 1, "disagree": 0}, "mean_difference": -0.14, "mean_absolute_difference_as_percent_of_the_mean_size": 9.8, "mean_absolute_difference_in_changes_between_members_as_percent_of_their_mean_size": 30.8}, "RPBE against HSE06": {"on_each_member's_sign": {"agree": 2, "disagree": 0}, "on_each_pair's_order": {"agree": 1, "disagree": 0}, "mean_difference": -0.12, "mean_absolute_difference_as_percent_of_the_mean_size": 8.4, "mean_absolute_difference_in_changes_between_members_as_percent_of_their_mean_size": 0.0}}}, {"quantity": "the reverse barrier, in eV", "methods_and_checks": ["Plane-wave PAW DFT, with waves that fade out about a cutoff of 510 eV and end at 561, the one k-point (¼, ¼, ¼) and 0.01 eV of Gaussian smearing. A learned potential proposed each route, and r²SCAN and HSE06 each relaxed its ends and its elastic band, unless a member's note says otherwise. The other hybrids are single points on HSE06's path, and the other functionals on r²SCAN's. Each member has its own lowest route, so the partner atoms can differ, as well as what the series changes. A route has a start and an end. Each is this route's own local minimum, with the reactants or the products side by side, and their lowest form can lie well under it. A site alone was relaxed once from the clean stack's structure, with no search for lower forms. Against 10 measured activation energies of H₂'s reaction with dangling bonds and of the H's loss, with zero-point terms, HSE06 was 0.35 eV off on average (16% of their size). That missed our marks, but beat predicting no change between like cases. The others' mean misses were: HISS 0.36 eV (17%), r²SCAN 0.39 eV (18%). At the Si and Ge of a channel, its barriers counted from H₂ in the gas were on average 0.33 eV too low (21%), and its energies to free an H atom 0.48 eV too high (18%). Some of the measured barriers count from H₂ dissolved in the oxide, which could move that first error by 0.1 eV (6%) either way. Those are all in Si, SiGe, SiC or SiO₂, and no other material's, passivant's or step's energy was checked."], "members": [{"member": "0%: a dangling bond on Si, backed by three Si, with Si", "note": "In HSE06 the step between the relaxed ends differs from its name, as Si131–N290 also forms and Si6–N290 is bonded at both ends. In HSE06 and r²SCAN the H that is given off ends bonded to Si11, and not as a free atom. In r²SCAN the step between the relaxed ends differs from its name, as Si6–N290 is bonded at both ends. In r²SCAN another route's end, with the products placed otherwise, lies 0.93 eV under this one's, so the barrier from there is that much higher. The two paths differ in whether Si131–N290 changes, so some of the functionals' spread may come from that.", "HSE06": 0.43, "HISS": 0.5, "LC-ωPBE": 0.6, "r²SCAN": 0.32, "r²SCAN+rVV10": 0.31, "RPBE": 0.21}, {"member": "25%: a dangling bond on Si, backed by two Ge and one Si, with Si₀.₇₅Ge₀.₂₅", "note": "In HSE06 and r²SCAN the step between the relaxed ends differs from its name, as Si131–N290 also forms and Si6–N290 is bonded at both ends. In HSE06 and r²SCAN the H that is given off ends bonded to Si11, and not as a free atom.", "HSE06": 0.5, "HISS": 0.57, "LC-ωPBE": 0.66, "r²SCAN": 0.44, "r²SCAN+rVV10": 0.43, "RPBE": 0.42}], "agreement": {"margin": 0.05, "all methods": {"on_each_member's_sign": {"agree": 2, "disagree": 0}, "on_each_pair's_order": {"agree": 1, "disagree": 0}}, "HISS against HSE06": {"on_each_member's_sign": {"agree": 2, "disagree": 0}, "on_each_pair's_order": {"agree": 1, "disagree": 0}, "mean_difference": 0.07, "mean_absolute_difference_as_percent_of_the_mean_size": 15.1, "mean_absolute_difference_in_changes_between_members_as_percent_of_their_mean_size": 0.0}, "LC-ωPBE against HSE06": {"on_each_member's_sign": {"agree": 2, "disagree": 0}, "on_each_pair's_order": {"agree": 1, "disagree": 0}, "mean_difference": 0.165, "mean_absolute_difference_as_percent_of_the_mean_size": 35.5, "mean_absolute_difference_in_changes_between_members_as_percent_of_their_mean_size": 14.3}, "r²SCAN against HSE06": {"on_each_member's_sign": {"agree": 2, "disagree": 0}, "on_each_pair's_order": {"agree": 1, "disagree": 0}, "mean_difference": -0.085, "mean_absolute_difference_as_percent_of_the_mean_size": 18.3, "mean_absolute_difference_in_changes_between_members_as_percent_of_their_mean_size": 71.4}, "r²SCAN+rVV10 against HSE06": {"on_each_member's_sign": {"agree": 2, "disagree": 0}, "on_each_pair's_order": {"agree": 1, "disagree": 0}, "mean_difference": -0.095, "mean_absolute_difference_as_percent_of_the_mean_size": 20.4, "mean_absolute_difference_in_changes_between_members_as_percent_of_their_mean_size": 71.4}, "RPBE against HSE06": {"on_each_member's_sign": {"agree": 2, "disagree": 0}, "on_each_pair's_order": {"agree": 1, "disagree": 0}, "mean_difference": -0.15, "mean_absolute_difference_as_percent_of_the_mean_size": 32.3, "mean_absolute_difference_in_changes_between_members_as_percent_of_their_mean_size": 200.0}}}, {"quantity": "the reaction energy, in eV", "methods_and_checks": ["Plane-wave PAW DFT, with waves that fade out about a cutoff of 510 eV and end at 561, the one k-point (¼, ¼, ¼) and 0.01 eV of Gaussian smearing. A learned potential proposed each route, and r²SCAN and HSE06 each relaxed its ends and its elastic band, unless a member's note says otherwise. The other hybrids are single points on HSE06's path, and the other functionals on r²SCAN's. Each member has its own lowest route, so the partner atoms can differ, as well as what the series changes. A route has a start and an end. Each is this route's own local minimum, with the reactants or the products side by side, and their lowest form can lie well under it. A site alone was relaxed once from the clean stack's structure, with no search for lower forms. Against 10 measured activation energies of H₂'s reaction with dangling bonds and of the H's loss, with zero-point terms, HSE06 was 0.35 eV off on average (16% of their size). That missed our marks, but beat predicting no change between like cases. The others' mean misses were: HISS 0.36 eV (17%), r²SCAN 0.39 eV (18%). At the Si and Ge of a channel, its barriers counted from H₂ in the gas were on average 0.33 eV too low (21%), and its energies to free an H atom 0.48 eV too high (18%). Some of the measured barriers count from H₂ dissolved in the oxide, which could move that first error by 0.1 eV (6%) either way. Those are all in Si, SiGe, SiC or SiO₂, and no other material's, passivant's or step's energy was checked."], "members": [{"member": "0%: a dangling bond on Si, backed by three Si, with Si", "note": "In HSE06 the step between the relaxed ends differs from its name, as Si131–N290 also forms and Si6–N290 is bonded at both ends. In HSE06 and r²SCAN the H that is given off ends bonded to Si11, and not as a free atom. In r²SCAN the step between the relaxed ends differs from its name, as Si6–N290 is bonded at both ends. In r²SCAN another route's end, with the products placed otherwise, lies 0.93 eV under this one's, so the barrier from there is that much higher. The two paths differ in whether Si131–N290 changes, so some of the functionals' spread may come from that.", "HSE06": 1.06, "HISS": 1.07, "LC-ωPBE": 0.82, "r²SCAN": 1.02, "r²SCAN+rVV10": 1.02, "RPBE": 1.16}, {"member": "25%: a dangling bond on Si, backed by two Ge and one Si, with Si₀.₇₅Ge₀.₂₅", "note": "In HSE06 and r²SCAN the step between the relaxed ends differs from its name, as Si131–N290 also forms and Si6–N290 is bonded at both ends. In HSE06 and r²SCAN the H that is given off ends bonded to Si11, and not as a free atom.", "HSE06": 0.86, "HISS": 0.9, "LC-ωPBE": 0.81, "r²SCAN": 0.8, "r²SCAN+rVV10": 0.81, "RPBE": 0.82}], "agreement": {"margin": 0.05, "all methods": {"on_each_member's_sign": {"agree": 2, "disagree": 0}, "on_each_pair's_order": {"agree": 0, "disagree": 0, "too_close_to_tell": 1}}, "HISS against HSE06": {"on_each_member's_sign": {"agree": 2, "disagree": 0}, "on_each_pair's_order": {"agree": 1, "disagree": 0}, "mean_difference": 0.025, "mean_absolute_difference_as_percent_of_the_mean_size": 2.6, "mean_absolute_difference_in_changes_between_members_as_percent_of_their_mean_size": 15.0}, "LC-ωPBE against HSE06": {"on_each_member's_sign": {"agree": 2, "disagree": 0}, "on_each_pair's_order": {"agree": 0, "disagree": 0, "too_close_to_tell": 1}, "mean_difference": -0.145, "mean_absolute_difference_as_percent_of_the_mean_size": 15.1, "mean_absolute_difference_in_changes_between_members_as_percent_of_their_mean_size": 95.0}, "r²SCAN against HSE06": {"on_each_member's_sign": {"agree": 2, "disagree": 0}, "on_each_pair's_order": {"agree": 1, "disagree": 0}, "mean_difference": -0.05, "mean_absolute_difference_as_percent_of_the_mean_size": 5.2, "mean_absolute_difference_in_changes_between_members_as_percent_of_their_mean_size": 10.0}, "r²SCAN+rVV10 against HSE06": {"on_each_member's_sign": {"agree": 2, "disagree": 0}, "on_each_pair's_order": {"agree": 1, "disagree": 0}, "mean_difference": -0.045, "mean_absolute_difference_as_percent_of_the_mean_size": 4.7, "mean_absolute_difference_in_changes_between_members_as_percent_of_their_mean_size": 5.0}, "RPBE against HSE06": {"on_each_member's_sign": {"agree": 2, "disagree": 0}, "on_each_pair's_order": {"agree": 1, "disagree": 0}, "mean_difference": 0.03, "mean_absolute_difference_as_percent_of_the_mean_size": 7.3, "mean_absolute_difference_in_changes_between_members_as_percent_of_their_mean_size": 70.0}}}, {"quantity": "the top's height over the separated reactants, with the site neutral, any molecule in the gas and any carrier at the band edge of the material that each member names, in eV", "methods_and_checks": ["Plane-wave PAW DFT, with waves that fade out about a cutoff of 510 eV and end at 561, the one k-point (¼, ¼, ¼) and 0.01 eV of Gaussian smearing. A learned potential proposed each route, and r²SCAN and HSE06 each relaxed its ends and its elastic band, unless a member's note says otherwise. The other hybrids are single points on HSE06's path, and the other functionals on r²SCAN's. Each member has its own lowest route, so the partner atoms can differ, as well as what the series changes. A route has a start and an end. Each is this route's own local minimum, with the reactants or the products side by side, and their lowest form can lie well under it. A site alone was relaxed once from the clean stack's structure, with no search for lower forms. Against 10 measured activation energies of H₂'s reaction with dangling bonds and of the H's loss, with zero-point terms, HSE06 was 0.35 eV off on average (16% of their size). That missed our marks, but beat predicting no change between like cases. The others' mean misses were: HISS 0.36 eV (17%), r²SCAN 0.39 eV (18%). At the Si and Ge of a channel, its barriers counted from H₂ in the gas were on average 0.33 eV too low (21%), and its energies to free an H atom 0.48 eV too high (18%). Some of the measured barriers count from H₂ dissolved in the oxide, which could move that first error by 0.1 eV (6%) either way. Those are all in Si, SiGe, SiC or SiO₂, and no other material's, passivant's or step's energy was checked."], "members": [{"member": "0%: a dangling bond on Si, backed by three Si, with Si", "note": "In HSE06 the step between the relaxed ends differs from its name, as Si131–N290 also forms and Si6–N290 is bonded at both ends. In HSE06 and r²SCAN the H that is given off ends bonded to Si11, and not as a free atom. In r²SCAN the step between the relaxed ends differs from its name, as Si6–N290 is bonded at both ends. In r²SCAN another route's end, with the products placed otherwise, lies 0.93 eV under this one's, so the barrier from there is that much higher. The two paths differ in whether Si131–N290 changes, so some of the functionals' spread may come from that.", "HSE06": 1.52, "HISS": 1.66, "LC-ωPBE": 1.76, "r²SCAN": 1.18, "r²SCAN+rVV10": 0.89, "RPBE": 1.88}, {"member": "25%: a dangling bond on Si, backed by two Ge and one Si, with Si₀.₇₅Ge₀.₂₅", "note": "In HSE06 and r²SCAN the step between the relaxed ends differs from its name, as Si131–N290 also forms and Si6–N290 is bonded at both ends. In HSE06 and r²SCAN the H that is given off ends bonded to Si11, and not as a free atom.", "HSE06": 1.55, "HISS": 1.67, "LC-ωPBE": 1.76, "r²SCAN": 1.19, "r²SCAN+rVV10": 0.9, "RPBE": 1.92}], "agreement": {"margin": 0.05, "all methods": {"on_each_member's_sign": {"agree": 2, "disagree": 0}, "on_each_pair's_order": {"agree": 0, "disagree": 0, "too_close_to_tell": 1}}, "HISS against HSE06": {"on_each_member's_sign": {"agree": 2, "disagree": 0}, "on_each_pair's_order": {"agree": 0, "disagree": 0, "too_close_to_tell": 1}, "mean_difference": 0.13, "mean_absolute_difference_as_percent_of_the_mean_size": 8.5, "mean_absolute_difference_in_changes_between_members_as_percent_of_their_mean_size": null}, "LC-ωPBE against HSE06": {"on_each_member's_sign": {"agree": 2, "disagree": 0}, "on_each_pair's_order": {"agree": 0, "disagree": 0, "too_close_to_tell": 1}, "mean_difference": 0.225, "mean_absolute_difference_as_percent_of_the_mean_size": 14.7, "mean_absolute_difference_in_changes_between_members_as_percent_of_their_mean_size": null}, "r²SCAN against HSE06": {"on_each_member's_sign": {"agree": 2, "disagree": 0}, "on_each_pair's_order": {"agree": 0, "disagree": 0, "too_close_to_tell": 1}, "mean_difference": -0.35, "mean_absolute_difference_as_percent_of_the_mean_size": 22.8, "mean_absolute_difference_in_changes_between_members_as_percent_of_their_mean_size": null}, "r²SCAN+rVV10 against HSE06": {"on_each_member's_sign": {"agree": 2, "disagree": 0}, "on_each_pair's_order": {"agree": 0, "disagree": 0, "too_close_to_tell": 1}, "mean_difference": -0.64, "mean_absolute_difference_as_percent_of_the_mean_size": 41.7, "mean_absolute_difference_in_changes_between_members_as_percent_of_their_mean_size": null}, "RPBE against HSE06": {"on_each_member's_sign": {"agree": 2, "disagree": 0}, "on_each_pair's_order": {"agree": 0, "disagree": 0, "too_close_to_tell": 1}, "mean_difference": 0.365, "mean_absolute_difference_as_percent_of_the_mean_size": 23.8, "mean_absolute_difference_in_changes_between_members_as_percent_of_their_mean_size": null}}}]}